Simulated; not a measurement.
{"formula": "BaAgSF", "space_group": "P4/nmm", "property": "doping limits", "method": {"name": "r²SCAN supercells of the charged native defects, at one k-point, corrected for their size, and set against HSE06's band edges", "program": "VASP 6.6.1, with our DFT code for the band edges and the permittivity, and pydefect 0.10.1 for the correction", "known_error": "Where two crystals' limits differed by 0.75 eV or more, the one with the lower value had reached the higher measured carrier density in 26 of 26 p-type pairs, mostly against three oxides, and 36 of 47 n-type ones, and in wide gaps the limits can be too hopeful by 0.7 eV or more."}, "notes": ["The limits are from vacancies of Ag, Ba, S and F; interstitial Ag, Ba, S and F; the antisites F on S, F on Ag, F on Ba, S on Ag, S on Ba, Ag on F, Ag on S, Ba on F, Ba on S, Ba on Ag, S on F and Ag on Ba. Net charges are in brackets, with any spin. With its electrons paired, each is taken at its usual charges, or, if it has none, at growing charges of both signs, up to one that is too great for it, and beyond 4 only as far as its ions' full charges lead. Unpaired electrons are tried where one of those states has a level for them. A listed state needn't be the defect's stable one anywhere in the gap, and at a high charge may include carriers that the host traps beside it. The supercell has 48 atoms, and its images lie 9.5 Å apart. There, at one mean-value k-point, away from Γ, VASP relaxed 99 defect structures with PBEsol, and then, with r²SCAN, each defect's best at each charge that it held. A relaxation stops, often at its first step in the second functional, once it is predicted to gain under 4 meV more in the first or 8 meV in the second, and that gain is counted. One that runs out of steps may have up to 50 meV left. The size correction (after Kumagai and Oba) uses a static permittivity of 12.3 to 17.7 by axis.", "A limit is the Fermi level at which the first of these native defects costs nothing, and says nothing of whether a dopant dissolves or is shallow. The growth may be as rich in F as the element is at 0 K, and isn't limited by the hot gas.", "The remaining notes are on the crystal's structure and ground state.", "r²SCAN puts Cu's and Ag's filled d levels too high, so such a compound's gap is typically 0.6 to 1.1 eV too narrow, and can close."], "structure": {"origin_choice": 2, "cell": {"a": 4.245, "c": 9.37}, "sites": [["Ag", "2a", 0.75, 0.25, 0], ["Ba", "2c", 0.25, 0.25, 0.3339], ["S", "2c", 0.25, 0.25, 0.8239], ["F", "2b", 0.75, 0.25, 0.5]], "relaxed_in": "r²SCAN", "starting_structure": "a calculated one from the Materials Project"}, "values": {"host_band_gap_eV": 2.52, "p_type_limit_above_valence_band_eV": -0.24, "n_type_limit_below_conduction_band_eV": 1.09, "growth_for_these_limits": "the best for each doping"}, "ground_state": {"method": "r²SCAN", "program": "our DFT code", "energy_above_hull_meV_per_atom": 0, "magnetic_order": "none"}, "notes_on_the_results": {"notes": ["Aligned by the mean electrostatic potential, HSE06's valence-band top lies 0.47 eV below r²SCAN's, and its conduction-band bottom 0.18 eV above r²SCAN's, whose gap is 1.87 eV with the supercell's settings. The chemical potentials are bounded by the crystal's competing phases, calculated in our DFT code with r²SCAN at 0 K. Any lower form of its own formula is ignored.", "p-type limit: −0.24 eV, counted from the valence-band top into the gap, and so inside the band. Only with the Fermi level there would interstitial Ag (+) cost nothing. In a gap this wide, the error in that edge leaves it open whether p-type doping is hindered. This is in the growth that favours p-type doping most, with chemical potentials, counted from the elements at 0 K, of −0.27 eV for Ag, −5.05 eV for Ba, −0.03 eV for S and −3.75 eV for F, in equilibrium with solid BaF₂ from the Materials Project, solid BaS₃ from the Materials Project and solid BaSF.", "In that growth, with the Fermi level at the valence-band top, the formation energies, in the order in which the donors would pin it, are 0.24 eV for interstitial Ag (+), 0.76 eV for the S vacancy (2+), 0.42 eV for the F vacancy (+), 0.73 eV for F on S (+), 0.97 eV for S on Ag (+), 4.59 eV for Ba on S (4+), 4.05 eV for Ba on F (3+), 1.63 eV for the S vacancy (+, spin 1/2), 5.07 eV for Ba on S (3+, spin 1/2), 1.90 eV for Ag on S (+), 2.02 eV for Ba on Ag (+), 4.85 eV for interstitial Ba (2+), 5.66 eV for Ba on S (2+) and 7.79 eV for Ba on S (+, spin 1/2). For a lower form of interstitial Ba (2+), Ag on F (2+), Ba on F (+) and a lower form of Ba on F (3+) there is only a rough estimate from PBEsol, by which each would pin the Fermi level later. Interstitial Ag (+) has 2 S at 2.38 Å and 2 Ag at 2.74 Å, and 2 Ag atoms have moved 1.2 to 1.4 Å off their sites.", "n-type limit: 1.09 eV, counted from the conduction-band bottom into the gap. With the Fermi level there, the Ag vacancy (−) costs nothing. This is in the growth that favours n-type doping most, with chemical potentials, counted from the elements at 0 K, of 0.00 eV for Ag, −4.07 eV for Ba, −0.78 eV for S and −4.24 eV for F, in equilibrium with elemental Ag, solid BaF₂ from the Materials Project and solid BaS from the Materials Project.", "In that growth, with the Fermi level at the conduction-band bottom, the formation energies, in the order in which the acceptors would pin it, are −1.09 eV for the Ag vacancy (−), −0.61 eV for the Ba vacancy (2−), −0.19 eV for F on Ag (2−), 0.10 eV for F on Ba (3−), 1.33 eV for S on Ba (4−), 0.37 eV for interstitial F (−), 1.30 eV for S on Ba (3−, spin 1/2), 1.00 eV for Ag on Ba (2−, spin 1/2), 1.22 eV for S on Ba (2−), 1.50 eV for interstitial S (2−), 0.82 eV for Ag on Ba (−), 1.04 eV for F on Ag (−, spin 1/2), 4.70 eV for Ag on S (4−, spin 1/2), 2.47 eV for the S vacancy (2−), 1.24 eV for S on F (−), 3.80 eV for Ag on S (3−, spin 1), 3.27 eV for Ag on S (2−, spin 1/2), 1.94 eV for interstitial S (−, spin 1/2), 2.02 eV for the S vacancy (−, spin 1/2), 2.35 eV for the F vacancy (−), 3.01 eV for Ag on S (−), 3.21 eV for S on Ba (−, spin 1/2), 8.78 eV for Ba on S (2−) and 8.55 eV for Ba on S (−, spin 1/2). Where a defect costs more at a greater charge, by these energies it never takes that charge with the Fermi level in the gap. For a lower form of S on Ba (4−), Ba on F (−), Ba on F (3−) and Ba on S (4−) there is only a rough estimate from PBEsol, by which each would pin the Fermi level later. Around the Ag vacancy (−), its 4 nearest S (at first 2.69 Å away) move about 0.05 Å outwards, and its 4 nearest Ag (at first 3.00 Å away) move about 0.2 Å inwards.", "HSE06 often falls short in a gap this wide. DD-RSH-CAM, a hybrid whose exact exchange follows the crystal's screening in r²SCAN, puts the band edges 3.4 eV apart, by our DFT code and without spin–orbit coupling. With its edges in place of HSE06's, the same defects would give a p-type limit of 0.29 eV and an n-type limit of 1.40 eV. In our tests on four oxides and nitrides, published n-type limits lay within about 0.2 eV of DD-RSH-CAM's, and three p-type ones between the two hybrids'.", "Interstitial F (+), F on Ag (2+), F on Ag (+), F on Ba (+), S on Ag (3+), S on Ag (2+), S on Ba (2+), S on Ba (+), Ag on F (4+), Ag on F (3+), Ag on S (3+), Ag on S (2+) and F on Ba (−) are left out, since each doesn't hold that charge here, and takes electrons from the valence band or from distant atoms. F on Ag (4−), F on Ag (3−), Ag on F (2−) and Ag on F (−) are left out, since each doesn't hold that charge here, and gives electrons to the conduction band or to distant atoms. Whether a defect holds a charge was tested only in PBEsol or r²SCAN, so a state that is left out might be held with the Fermi level between r²SCAN's band edge and HSE06's. The p-type limit lies beyond r²SCAN's own band edge, so such a state could pin the Fermi level sooner. A hole or an electron in a wide orbital that is made of a band's own states is taken to move with that band's edge from r²SCAN to HSE06. The formation energies above include that change, which is 0.47 eV for S on Ba (−, spin 1/2) and 0.18 eV for Ag on S (4−, spin 1/2)."]}, "run_times": {"this_property": ["Our DFT code, r²SCAN single point (8 atoms, 64 k-points): 4 s on 4 vCPUs (Intel Xeon 6975P-C).", "Our DFT code, HSE06 single point (8 atoms, 64 k-points): 10 s on 16 vCPUs (AMD EPYC).", "Our DFT code, r²SCAN single point with band energies (8 atoms, 147 k-points, bands at 4 k-points): 12 s on 4 vCPUs (Intel Xeon Platinum 8259CL).", "Our DFT code, r²SCAN DFPT Γ-point phonons, permittivity and Born charges with their ground state (8 atoms, 100 k-points, further k-points of its own for the field's response): 27 s on 16 vCPUs (AMD EPYC).", "pydefect, finite-size charge corrections, 143 runs: 2 to 6 s each on 4 vCPUs, summing to 7.5 min.", "Our DFT code, r²SCAN DFPT permittivity and Born charges with their ground state (8 atoms, 100 k-points, further k-points of its own for the field's response): 61 s on 4 vCPUs (AMD EPYC).", "Our DFT code, RPA@r²SCAN dielectric matrix at one q-point with its ground state (8 atoms, 4 k-points, 704 empty bands, 150 eV screening cutoff): 6 s on 16 vCPUs (AMD EPYC).", "Our DFT code, DD-RSH-CAM single point (8 atoms, 64 k-points): 15 s on 16 vCPUs (AMD EPYC).", "Its runs, timed or not, include those on the perfect crystal, and any on an element, but not those behind its hull of competing phases."]}}